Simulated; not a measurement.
{"formula": "Ge2Sb2Te5", "space_group": "P-3m1", "property": "Mössbauer parameters", "of": {"nucleus": "121Sb"}, "method": {"name": "r²SCAN+rVV10", "program": "dft", "known_error": "In our tests its isomer shifts missed 16 measured ones by 0.5 mm/s on average, and its quadrupole couplings missed 83 measured ones of various elements, three of them Sb's, by 10% in the median."}, "notes": ["The parameters are for atoms at rest. Velocities are for the γ ray of 37.13 keV. The coupling is eQVzz, for the ground level's tabulated quadrupole moment Q of −543 mb (Stone, IAEA, INDC(NDS)-0833, 2021).", "The isomer shift is against InSb, from the density at the nucleus by a straight line that is fitted to the measured shifts of 16 sites. In our tests that line put InSb itself at +0.47 mm/s, and not at zero. How well it ranks similar crystals hasn't been tested.", "Spin–orbit coupling is left out, which can move the gradients at and beside Sb and Te. In our tests it moved some heavy elements' by next to nothing, and Bi's in Bi₂Se₃ by over half.", "The remaining notes are on the crystal's structure and ground state.", "A crystal with this formula and space group has been made, but this one began from another, predicted structure, and needn't have the same arrangement of atoms.", "Without spin–orbit coupling, a narrow gap in r²SCAN+rVV10 of a compound of Sb, Te, Hg or Tl can be too wide as well as too narrow.", "With spin–orbit coupling a gap in r²SCAN+rVV10 is usually too narrow, so it needn't be nearer the real one than the gap without."], "structure": {"cell": {"a": 4.245, "c": 17.226}, "sites": [["Ge", "2d", "1/3", "2/3", 0.0992], ["Sb", "2c", 0, 0, 0.3133], ["Te", "1a", 0, 0, 0], ["Te", "2d", "1/3", "2/3", 0.4125], ["Te", "2d", "1/3", "2/3", 0.8039]], "relaxed_in": "r²SCAN+rVV10", "starting_structure": "a calculated one from the Materials Project"}, "values": {"sites": {"Sb": {"isomer_shift_mm_per_s": -6.0, "quadrupole_coupling_mm_per_s": -0.25, "Vzz_1e21_V_per_m2": 0.58, "asymmetry": 0, "Vzz_axis": "along c"}}}, "ground_state": {"method": "r²SCAN+rVV10", "program": "dft", "energy_above_hull_meV_per_atom": 17, "magnetic_order": "none"}, "notes_on_the_results": {"notes": ["By Löwdin's projections, Sb's valence shell holds 1.92 s and 2.77 p electrons, of which the p orbital along the axis of Vzz holds 0.92 electrons, and the two across it 0.93 each on average. These counts move charge from anions to cations, so they compare only between sites with like neighbours, and to about 0.03 electron. In our tests an imbalance of under 0.2 electron followed the gradient poorly. In a few test crystals an s electron was worth about −19 mm/s of shift, and a p electron +1."]}, "run_times": {"this_property": ["r²SCAN+rVV10 single point with electric field gradients (9 atoms, 225 k-points): 9 s on 4 vCPUs (AMD EPYC).", "r²SCAN+rVV10 single point (9 atoms, 225 k-points): 22 s on 4 vCPUs (AMD EPYC).", "Together these used 2.1 vCPU-minutes."]}}